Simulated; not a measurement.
{"formula": "La2O3", "space_group": "Ia-3", "property": "a dopant's or impurity's charge states, levels and formation energy", "of": {"defect": "interstitial Ag"}, "series": ["Guests between the atoms in La2O3 (Ia-3)", "Ag between the atoms in different crystals"], "results": {"r²SCAN": {"method": {"name": "r²SCAN supercell at one k-point, searched from several starting structures in PBEsol, corrected for its size, and set against HSE06's band edges, with the energies of the states that are stable or nearly so from a larger supercell of 160 atoms", "program": "VASP 6.6.1 for the supercells and the alignment of the band edges, and our DFT code for the host's permittivities, gap in HSE06 and competing phases, with our own scripts for the search, the relaxations and the size correction", "known_error": "As it's run here, against 10 measured levels of interstitials (all in Si or Ge), this method was 0.08 eV off on average, or 7% of the gap (18% at worst), where guessing mid-gap is 27% off. Any that it didn't find in the gap (2) count as at its edge. That passed our mark. As it's run here, against 33 measured levels of 4d and 5d metals on a site (21 in Si or Ge), this method was 0.18 eV off on average, or 14% of the gap (35% at worst), and mostly too high, where guessing mid-gap is 26% off. Any that it didn't find in the gap (5) count as at its edge. That passed our mark. The tests of the method as it's run here weren't blind: the calculation, and our rules for which values count, were refined after results on those cases had been seen, though nothing was fitted to them. Formation energies were checked only for 8 interstitial 3d metals in Si, and were 0.43 eV (16%) from measured ones on average, and mostly too low.", "formation_energies": "They are VASP's, all lowered by 0.02 eV, which is our DFT code's difference from it on single points at a charge of +1, each with its own elements. That is because VASP's PAW files here are lighter."}, "values": {"host_band_gap_in_HSE06_eV": 4.92, "stable_charges": [3, 2, 1, -1], "further_charges_may_be_stable": true, "transition_levels": [{"charges": "+3/+2", "above_valence_band_eV": 0.64, "below_conduction_band_eV": 4.29}, {"charges": "+2/+1", "above_valence_band_eV": 0.89, "below_conduction_band_eV": 4.03}, {"charges": "+1/-1", "above_valence_band_eV": 3.92, "below_conduction_band_eV": 1.0}], "formation_energy_with_fermi_level_at_valence_band_top_eV": {"+3": -1.67, "+2": -1.03, "+1": -0.14, "0": 3.98, "-1": 7.71}, "formation_energy_with_fermi_level_in_mid_gap_eV": 2.32, "growth_for_these_energies": {"favours_the_defect": "most", "chemical_potentials_from_elements_at_0_K_eV": {"Ag": 0.0}, "in_equilibrium_with": ["elemental Ag"]}, "unpaired_electrons": {"+3": null, "+2": 1, "+1": 0, "-1": 0}}, "bader_charges": {"method": "Bader's partition of r²SCAN's density in our DFT code, on VASP's structures and spins, in units of e. They are usually much smaller than formal charges.", "doubt": "For this defect, or for many in silicon, our DFT code warned of the partition, or left some electrons in basins without a nucleus. So all these charges may be far off.", "by_the_cell's_charge": {"+3": {"guest": 0.99, "nearest_neighbours": [{"element": "O", "count": 4, "mean_charge": -1.18, "in_the_perfect_crystal": -1.4}]}, "+2": {"guest": 0.71, "nearest_neighbours": [{"element": "O", "count": 6, "mean_charge": -1.3, "in_the_perfect_crystal": -1.4}]}, "+1": {"guest": 0.45, "nearest_neighbours": [{"element": "O", "count": 4, "mean_charge": -1.33, "in_the_perfect_crystal": -1.4}]}, "−1": {"guest": -0.4, "nearest_neighbours": [{"element": "La", "count": 6, "mean_charge": 2.04, "in_the_perfect_crystal": 2.1}, {"element": "O", "count": 6, "mean_charge": -1.38, "in_the_perfect_crystal": -1.4}]}, "−2": {"guest": -0.72, "nearest_neighbours": [{"element": "La", "count": 6, "mean_charge": 2.01, "in_the_perfect_crystal": 2.1}, {"element": "O", "count": 6, "mean_charge": -1.38, "in_the_perfect_crystal": -1.4}]}, "−3": {"guest": -0.75, "nearest_neighbours": [{"element": "La", "count": 6, "mean_charge": 2.0, "in_the_perfect_crystal": 2.1}, {"element": "O", "count": 6, "mean_charge": -1.39, "in_the_perfect_crystal": -1.4}]}}}, "second_code": {"method": "Our DFT code repeated the stable states in r²SCAN as single points on VASP's structures and spins, with its own PAW files and its own energies of the elements. It then searched each for a lower electronic state, with the spin free and the atoms held. The structures, the band edges, any change in a larger supercell and any hydrogen-like estimate are taken from the first calculation, so those aren't checked.", "levels_above_valence_band": {"(+3/+2)": {"VASP_eV": 0.64, "dft_eV": 0.66, "difference_as_percent_of_the_gap": 0.5}, "(+2/+1)": {"VASP_eV": 0.89, "dft_eV": 0.89, "difference_as_percent_of_the_gap": 0.0}, "(+1/−1)": {"VASP_eV": 3.92, "dft_eV": 3.93, "difference_as_percent_of_the_gap": 0.2}}, "formation_energy_from_the_elements_in_mid_gap": {"VASP_eV": 2.35, "dft_eV": 2.32, "difference_as_percent": -0.9}, "search_by_charge": {"+3": "It found no state more than 0.05 eV lower.", "+2": "It found no state more than 0.05 eV lower.", "+1": "It found no state more than 0.05 eV lower.", "−1": "It found no state more than 0.05 eV lower.", "−2": "It found no state more than 0.05 eV lower.", "−3": "It found no state more than 0.05 eV lower."}}, "g0w0": {"method": "Our DFT code ran G₀W₀ from r²SCAN, without spin–orbit coupling, on the host's own cell, with a k-mesh of 2×2×2, and on the defect's closed shells, with the supercell's 80 sites and one k-point. A closed shell's quasiparticle gives the level with the atoms held, and our own code corrects that for the cell's size, taking its charge as a point. VASP's energy of the relaxation that follows is added where an electron leaves, and subtracted where one arrives. A level that takes several electrons at once is the mean of its steps. These levels weren't converged in the cell's size or checked against measurements, and a d or f level can depend strongly on the functional from which G₀W₀ starts.", "host's_gap_eV": 5.26, "levels": {"(+3/+2)": {"r²SCAN's_level_as_percent_of_HSE06's_gap": 13, "G₀W₀'s_level_above_its_valence_band_eV": 0.58, "as_percent_of_its_gap": 11, "steps": [{"from_charge": 3, "to_charge": 2, "G₀W₀'s_level_with_the_atoms_held_eV": 1.91, "r²SCAN's_relaxation_energy_eV": 1.3, "change_in_a_larger_supercell_eV": -0.03}]}, "(+2/+1)": {"r²SCAN's_level_as_percent_of_HSE06's_gap": 18, "G₀W₀'s_level_above_its_valence_band_eV": 0.61, "as_percent_of_its_gap": 12, "steps": [{"from_charge": 1, "to_charge": 2, "G₀W₀'s_level_with_the_atoms_held_eV": -0.08, "r²SCAN's_relaxation_energy_eV": 0.71, "change_in_a_larger_supercell_eV": -0.03}]}, "(+1/−1)": {"r²SCAN's_level_as_percent_of_HSE06's_gap": 80, "G₀W₀'s_level_above_its_valence_band_eV": 4.2, "as_percent_of_its_gap": 80, "steps": [{"from_charge": 1, "to_charge": 0, "G₀W₀'s_level_with_the_atoms_held_eV": 5.21, "r²SCAN's_relaxation_energy_eV": 0.73}, {"from_charge": -1, "to_charge": 0, "G₀W₀'s_level_with_the_atoms_held_eV": 3.04}]}}}}, "HSE06": {"method": {"name": "HSE06 supercell at one k-point, with the atoms relaxed from where r²SCAN left them after a search in PBEsol, and corrected for its size, with r²SCAN's changes of energy in a larger supercell of 160 atoms", "program": "Our DFT code, after the semilocal runs in VASP 6.6.1, with our own scripts for the search, the relaxations and the size correction", "known_error": "As it's run here, against 9 measured levels of interstitials (all in Si or Ge), this method was 0.13 eV off on average, or 12% of the gap (28% at worst), where guessing mid-gap is 26% off. Any that it didn't find in the gap (2) count as at its edge. That missed our pass mark, since it lacked over a fifth of the levels. It gave no value for 1 more. As it's run here, against 33 measured levels of 4d and 5d metals on a site (21 in Si or Ge), this method was 0.12 eV off on average, or 10% of the gap (32% at worst), and mostly too high, where guessing mid-gap is 26% off. Any that it didn't find in the gap (6) count as at its edge. That passed our mark. The tests of the method as it's run here weren't blind: the calculation, and our rules for which values count, were refined after results on those cases had been seen, though nothing was fitted to them."}, "values": {"host_band_gap_eV": 4.94, "stable_charges": [3, 2, 1, -1], "further_charges_may_be_stable": true, "transition_levels": [{"charges": "+3/+2", "above_valence_band_eV": 0.64, "below_conduction_band_eV": 4.3}, {"charges": "+2/+1", "above_valence_band_eV": 0.71, "below_conduction_band_eV": 4.24}, {"charges": "+1/-1", "above_valence_band_eV": 4.05, "below_conduction_band_eV": 0.9}]}}, "DD-RSH-CAM": {"method": {"name": "DD-RSH-CAM supercell at one k-point, with the atoms relaxed from where r²SCAN left them after a search in PBEsol, and corrected for its size, with r²SCAN's changes of energy in a larger supercell of 160 atoms", "program": "Our DFT code, after the semilocal runs in VASP 6.6.1, with our own scripts for the search, the relaxations and the size correction", "known_error": "As it's run here, against 9 measured levels of interstitials (all in Si or Ge), this method was 0.23 eV off on average, or 20% of the gap (54% at worst), and mostly too high, where guessing mid-gap is 26% off. Any that it didn't find in the gap (2) count as at its edge. That missed our pass mark, since it lacked over a fifth of the levels. It gave no value for 1 more. As it's run here, against 31 measured levels of 4d and 5d metals on a site (21 in Si or Ge), this method was 0.17 eV off on average, or 13% of the gap (32% at worst), and mostly too high, where guessing mid-gap is 25% off. Any that it didn't find in the gap (6) count as at its edge. That passed our mark. It gave no value for 2 more. The tests of the method as it's run here weren't blind: the calculation, and our rules for which values count, were refined after results on those cases had been seen, though nothing was fitted to them."}, "values": {"host_band_gap_eV": 6.22, "stable_charges": [3, 2, 1, -1], "further_charges_may_be_stable": true, "transition_levels": [{"charges": "+3/+2", "above_valence_band_eV": 1.34, "below_conduction_band_eV": 4.87}, {"charges": "+2/+1", "above_valence_band_eV": 1.5, "below_conduction_band_eV": 4.71}, {"charges": "+1/-1", "above_valence_band_eV": 5.06, "below_conduction_band_eV": 1.16}], "capture_of_a_carrier": {"charge_before": 2, "captures": "electron", "zero_phonon_line_eV": 4.71, "relaxation_energy_eV": 1.46, "mean_phonon_energy_meV": null, "huang_rhys_factor": null, "classical_barrier_to_nonradiative_capture_eV": null, "emission_peak_if_radiative_eV": 3.25, "emission_width_at_300_K_eV": 0.73}}}}, "formation_energy_from_the_elements_in_mid_gap": {"about": "The guest comes from its element at 0 K, and any atom that it replaces returns to its own, so no compound limits their chemical potentials. The Fermi level is in the middle of HSE06's gap, and each method has its own lowest charge there. The elements have r²SCAN's structures and magnetic orders in each method, but for weak moments and moves worth under 0.05 eV, and any change that r²SCAN found in a larger supercell is added in each. Unless it's noted otherwise, the r²SCAN and rev-vdW-DF2 values are VASP's, shifted by our DFT code's difference from it on single points in r²SCAN. The HSE06 value comes from the same code and supercells as its levels, with no dispersion forces. The rev-vdW-DF2 value comes from single points in VASP on r²SCAN's structures and spins, at each charge within 0.5 eV of the lowest in r²SCAN. HSE06's and rev-vdW-DF2's formation energies haven't been checked against measurements.", "r²SCAN": {"program": "VASP, shifted towards our DFT code", "charge": 1, "energy_eV": 2.32}, "HSE06": {"program": "our DFT code", "charge": 1, "energy_eV": 2.41, "by_charge_with_fermi_level_at_valence_band_top_eV": {"+3": -1.41, "+2": -0.77, "+1": -0.06, "−1": 8.04}}, "rev-vdW-DF2": {"program": "VASP, shifted towards our DFT code", "charge": 1, "energy_eV": 2.39}, "agreement": {"on_the_sign": "they agree", "spread_eV": 0.09, "spread_as_percent_of_the_mean_size": 4}}, "explaining_quantities": {"about": "These are for the first supercell, and the charges that came out stable, except those whose energy is only an estimate. Each functional relaxes from the last one's structure, and stops once it's predicted to gain under 8 meV more (16 in r²SCAN, after its first step), so distances may be a few hundredths of an Å off its own minimum, or still the last one's. One k-point can split bonds that should be equal, by as much as 6% for a soft centre in a narrow gap, and so a splitting of that size doesn't show a real distortion. A guest's move off its site may be false too. Orbitals are Kohn–Sham ones at the supercell's one k-point, which misses the band edges, and count from that functional's own valence-band top with no correction for the cell's charge, so they aren't transition levels. The nearest atoms needn't all be bonded.", "host_band_edges_on_r²SCAN's_structure_with_the_mean_potentials_aligned": {"r²SCAN": {"valence_band_top_eV": 0.0, "conduction_band_bottom_eV": 3.9}, "HSE06": {"valence_band_top_eV": -0.68, "conduction_band_bottom_eV": 4.25}}, "host_static_permittivity_in_r²SCAN_principal_values": [17.3, 17.3, 17.3], "r²SCAN": {"moments_and_shares": "within VASP's atomic spheres", "by_charge": {"+3": {"is_settled": false, "nearest_atoms_Å": {"O": [2.07, 2.07, 2.07, 2.07]}, "largest_move_of_a_host_atom_Å": 0.48, "the_cell's_moment_μB": 0, "highest_filled_orbital": {"eV": 0.01, "percent_on_the_guest": 11}, "lowest_empty_orbital": {"eV": 0.93, "percent_on_the_guest": 39}}, "+2": {"nearest_atoms_Å": {"O": [2.28, 2.28, 2.28, 2.28, 2.59, 2.59]}, "largest_move_of_a_host_atom_Å": 0.26, "the_cell's_moment_μB": 1, "moment_on_the_guest_μB": 0.28, "highest_filled_orbital": {"eV": 0.19, "percent_on_the_guest": 21}, "lowest_empty_orbital": {"eV": 0.92, "percent_on_the_guest": 37}}, "+1": {"nearest_atoms_Å": {"O": [2.16, 2.16, 2.45, 2.47]}, "largest_move_of_a_host_atom_Å": 0.19, "the_cell's_moment_μB": 0, "highest_filled_orbital": {"eV": 0.14, "percent_on_the_guest": 29}, "lowest_empty_orbital": {"eV": 3.97, "percent_on_the_guest": 17}}, "-2": {"is_settled": false, "no_atom_moved_in_this_functional": true, "nearest_atoms_Å": {"O": [2.78, 2.78, 2.78, 2.78, 2.78, 2.78], "La": [2.9, 2.9, 2.9, 2.9, 2.9, 2.9]}, "largest_move_of_a_host_atom_Å": 0.33, "the_cell's_moment_μB": 1, "moment_on_the_guest_μB": 0.04, "highest_filled_orbital": {"eV": 3.57, "percent_on_the_guest": 15}, "lowest_empty_orbital": {"eV": 4.21, "percent_on_the_guest": 2}}, "-3": {"is_settled": false, "nearest_atoms_Å": {"O": [2.78, 2.78, 2.8, 2.8, 2.8, 2.81], "La": [2.89, 2.9, 2.9, 2.91, 2.91, 2.92]}, "largest_move_of_a_host_atom_Å": 0.37, "the_cell's_moment_μB": 2, "moment_on_the_guest_μB": 0.04, "highest_filled_orbital": {"eV": 3.48, "percent_on_the_guest": 15}, "lowest_empty_orbital": {"eV": 4.19, "percent_on_the_guest": 2}}}}, "HSE06": {"moments_and_shares": "Hirshfeld's and Voronoi's, in our DFT code", "by_charge": {"+3": {"nearest_atoms_Å": {"O": [2.04, 2.04, 2.04, 2.04]}, "largest_move_of_a_host_atom_Å": 0.51, "the_cell's_moment_μB": 0, "highest_filled_orbital": {"eV": 0.05, "percent_on_the_guest": 8}, "lowest_empty_orbital": {"eV": 2.24, "percent_on_the_guest": 34}}, "+2": {"nearest_atoms_Å": {"O": [2.26, 2.26, 2.27, 2.27, 2.59, 2.59]}, "largest_move_of_a_host_atom_Å": 0.27, "the_cell's_moment_μB": 1, "moment_on_the_guest_μB": 0.3, "highest_filled_orbital": {"eV": 0.21, "percent_on_the_guest": 14}, "lowest_empty_orbital": {"eV": 1.94, "percent_on_the_guest": 33}}, "+1": {"nearest_atoms_Å": {"O": [2.16, 2.16, 2.45, 2.46]}, "largest_move_of_a_host_atom_Å": 0.17, "the_cell's_moment_μB": 0, "highest_filled_orbital": {"eV": 0.12, "percent_on_the_guest": 21}, "lowest_empty_orbital": {"eV": 5.04, "percent_on_the_guest": 11}}, "-2": {"is_settled": false, "nearest_atoms_Å": {"O": [2.79, 2.79, 2.79, 2.8, 2.8, 2.8], "La": [2.91, 2.91, 2.91, 2.91, 2.91, 2.91]}, "largest_move_of_a_host_atom_Å": 0.35, "the_cell's_moment_μB": 1, "moment_on_the_guest_μB": 0.13, "highest_filled_orbital": {"eV": 4.09, "percent_on_the_guest": 22}, "lowest_empty_orbital": {"eV": 5.26, "percent_on_the_guest": 6}}}}, "DD-RSH-CAM": {"moments_and_shares": "Hirshfeld's and Voronoi's, in our DFT code", "by_charge": {"+3": {"nearest_atoms_Å": {"O": [2.01, 2.01, 2.01, 2.01]}, "largest_move_of_a_host_atom_Å": 0.53, "the_cell's_moment_μB": 0, "highest_filled_orbital": {"eV": 0.06, "percent_on_the_guest": 6}, "lowest_empty_orbital": {"eV": 3.88, "percent_on_the_guest": 35}}, "+2": {"nearest_atoms_Å": {"O": [2.23, 2.23, 2.23, 2.23, 2.6, 2.6]}, "largest_move_of_a_host_atom_Å": 0.3, "the_cell's_moment_μB": 1, "moment_on_the_guest_μB": 0.31, "highest_filled_orbital": {"eV": 0.28, "percent_on_the_guest": 12}, "lowest_empty_orbital": {"eV": 3.68, "percent_on_the_guest": 35}}, "+1": {"nearest_atoms_Å": {"O": [2.16, 2.16, 2.45, 2.46]}, "largest_move_of_a_host_atom_Å": 0.17, "the_cell's_moment_μB": 0, "highest_filled_orbital": {"eV": 0.13, "percent_on_the_guest": 18}, "lowest_empty_orbital": {"eV": 6.37, "percent_on_the_guest": 8}}, "-2": {"is_settled": false, "nearest_atoms_Å": {"O": [2.79, 2.79, 2.79, 2.79, 2.79, 2.79], "La": [2.91, 2.91, 2.91, 2.91, 2.91, 2.92]}, "largest_move_of_a_host_atom_Å": 0.35, "the_cell's_moment_μB": 1, "moment_on_the_guest_μB": 0.12, "highest_filled_orbital": {"eV": 4.65, "percent_on_the_guest": 22}, "lowest_empty_orbital": {"eV": 6.56, "percent_on_the_guest": 6}}, "-3": {"is_settled": false, "nearest_atoms_Å": {"O": [2.78, 2.78, 2.8, 2.8, 2.81, 2.82], "La": [2.9, 2.91, 2.91, 2.92, 2.92, 2.94]}, "largest_move_of_a_host_atom_Å": 0.4, "the_cell's_moment_μB": 2, "moment_on_the_guest_μB": 0.13, "highest_filled_orbital": {"eV": 4.61, "percent_on_the_guest": 22}, "lowest_empty_orbital": {"eV": 6.54, "percent_on_the_guest": 7}}}}}, "structure": {"host": {"relaxed_in": "r²SCAN", "relaxed_by": "our DFT code", "cell": {"a": 11.379}, "sites": [["La", "8a", 0, 0, 0], ["La", "24d", 0.2789, 0, 0.25], ["O", "48e", 0.102, 0.1393, 0.6285]], "starting_structure": "a calculated one from the Materials Project"}, "defect_in_r²SCAN": {"supercell_vectors_Å": [[0.0, 0.0, -11.379], [0.0, 11.379, 0.0], [11.379, 0.0, 0.0]], "the_16_nearest_atoms_from_the_guest_by_charge_Å": {"+3, not settled": [["O", 1.26, -1.35, -0.93], ["O", -1.26, 1.35, 0.93], ["O", -1.39, -0.95, -1.21], ["O", 1.39, 0.95, 1.21], ["O", 1.3, 1.51, -1.75], ["O", -1.3, -1.51, 1.75], ["La", 0.35, 3.02, -0.1], ["La", -0.36, -3.03, 0.1], ["La", -0.1, 0.2, 3.04], ["La", 0.1, -0.2, -3.05], ["La", 3.09, 0.09, -0.33], ["La", -3.09, -0.09, 0.33], ["O", 4.04, -1.22, 1.39], ["O", -4.04, 1.22, -1.4], ["O", -1.39, 4.04, -1.26], ["O", 1.39, -4.04, 1.26]], "+2": [["O", -1.33, 1.49, 1.09], ["O", 1.33, -1.49, -1.09], ["O", -1.51, -1.1, -1.31], ["O", 1.51, 1.1, 1.31], ["O", 1.27, 1.47, -1.72], ["O", -1.27, -1.47, 1.72], ["La", -0.34, -3.0, 0.05], ["La", 0.34, 3.0, -0.05], ["La", -0.06, 0.26, 3.01], ["La", 0.06, -0.26, -3.01], ["La", 3.03, 0.05, -0.33], ["La", -3.03, -0.05, 0.34], ["O", 4.03, -1.24, 1.39], ["O", -4.03, 1.24, -1.39], ["O", 1.39, -4.04, 1.26], ["O", -1.39, 4.04, -1.26]], "+1": [["O", 1.16, -1.24, -1.33], ["O", 1.16, 1.24, 1.33], ["O", -1.41, -1.49, 1.34], ["O", -1.42, 1.5, -1.35], ["La", -2.95, 0.0, -0.01], ["O", -1.95, -1.49, -1.69], ["La", 2.99, -0.01, 0.0], ["O", -1.96, 1.5, 1.69], ["La", -0.35, 2.98, 0.35], ["La", -0.36, -2.98, -0.36], ["La", -0.39, 0.08, 3.0], ["La", -0.39, -0.07, -3.01], ["O", 3.79, 1.46, -1.69], ["O", 3.8, -1.46, 1.69], ["O", 0.82, -4.11, 1.37], ["O", 1.24, -1.42, 4.0]], "-1": [["O", 1.37, -1.91, -1.41], ["O", -1.92, -1.41, -1.38], ["O", -1.42, -1.37, 1.92], ["O", 1.91, 1.42, 1.38], ["O", 1.41, 1.38, -1.91], ["O", -1.38, 1.92, 1.42], ["La", -0.37, -2.89, -0.01], ["La", 2.9, 0.01, -0.37], ["La", -0.01, 0.38, 2.9], ["La", 0.0, -0.36, -2.9], ["La", -2.9, 0.0, 0.37], ["La", 0.37, 2.9, 0.01], ["O", 1.35, -3.99, 1.26], ["O", 3.99, -1.25, 1.35], ["O", 1.26, -1.35, 4.0], ["O", -1.26, 1.36, -3.99]], "-2, not settled": [["O", 1.35, -1.94, -1.46], ["O", -1.46, -1.35, 1.94], ["O", 1.45, 1.35, -1.94], ["O", 1.95, 1.46, 1.35], ["O", -1.35, 1.95, 1.45], ["O", -1.95, -1.46, -1.35], ["La", -0.35, -2.88, 0.0], ["La", 0.0, 0.35, 2.88], ["La", 2.88, 0.0, -0.35], ["La", 0.35, 2.88, -0.01], ["La", -0.01, -0.35, -2.88], ["La", -2.88, 0.01, 0.35], ["O", 1.35, -4.03, 1.25], ["O", 4.03, -1.25, 1.35], ["O", 1.25, -1.35, 4.03], ["O", -4.03, 1.26, -1.35]], "-3, not settled": [["O", -1.48, -1.3, 1.96], ["O", 1.31, -1.95, -1.48], ["O", 1.47, 1.36, -1.95], ["O", 1.92, 1.52, 1.36], ["O", -1.99, -1.44, -1.34], ["O", -1.37, 1.99, 1.44], ["La", 2.87, 0.04, -0.35], ["La", -0.37, -2.87, 0.01], ["La", 0.0, 0.4, 2.87], ["La", -0.02, -0.31, -2.89], ["La", -2.89, 0.05, 0.35], ["La", 0.34, 2.9, -0.02], ["O", 1.34, -4.0, 1.26], ["O", 1.24, -1.29, 4.02], ["O", 4.04, -1.2, 1.33], ["O", -4.04, 1.3, -1.36]]}}}, "notes": {"on all the methods": ["Charges from +3 to −3 were calculated, in a supercell of 80 atoms whose images lie 11.4 Å apart. There, at one mean-value k-point, away from Γ, VASP relaxed 116 defect structures with PBEsol, and then, with r²SCAN, the best at each charge that the defect held. A relaxation stops, often at its first step in the second functional, once it is predicted to gain under 4 meV more in the first or 8 meV in the second (16 after its first step), and that gain is counted. One that runs out of steps may have up to 50 meV left. The size correction (after Kumagai and Oba) uses a static permittivity of 17.3. Of the structures in PBEsol, 84 began from random places, at charges of +3, +2, +1, 0, −1, −2 and −3, and four of these came to no usable end. Where PBEsol left other forms near the best there, the lowest few were relaxed in r²SCAN too. Last, ten in PBEsol began from the best structure of a nearby charge. That stage found no clearly lower state that is counted. Afterwards the best structure was relaxed again in r²SCAN with another net moment: 2 μB at −3. Such starting structures were picked by the spins that a hybrid or a second code had found in a first pass, by close d orbitals, or by the next charge's new spin. That gave a lower state, in the first supercell by 0.38 eV at −3 (from 0 to 2 μB).", "No charge more positive than +3 was calculated, though it may reach one, so a level may be missing, and the formation energy too high.", "Only its likeliest places and some random ones were calculated, so a lower one may have been missed.", "A guest that takes a host atom's site, and leaves that atom between the others, can count as this defect too, but the search often misses such forms. The values aren't compared with those of the two as separate defects, which may cost less.", "Only the nearest neighbours are listed, so longer bonds may be left out.", "Every value leaves out spin–orbit coupling, which in r²SCAN hardly changes the host's gap.", "The host was relaxed with its symmetry kept. On a coarser k-mesh that both codes took, VASP's gap with the supercell's PAW files differs from our DFT code's in HSE06 by +0.018 eV (+0.4%), and in DD-RSH-CAM by −0.001 eV (+0.0%).", "DD-RSH-CAM's share of exact exchange comes from the electronic permittivity in r²SCAN, and wasn't made self-consistent. Fitted to the screening in the random-phase approximation on r²SCAN's bands, its inverse range is 1.35 Å⁻¹.", "The search can still miss a lower structure. In 91 settled defects of a random sample, twelve further random starting structures at each charge that they held lowered the least energy at some Fermi level by over 0.1 eV in 11, in r²SCAN's first supercell. The median of those falls was 0.4 eV (17% of the gap), and the largest 1.9 eV. Counting unstable charges too, 27 of 424 states fell by over 0.1 eV. This record's values include no such further random structures.", "To scale any error here, 0.1 eV is 2% of this crystal's gap in HSE06. The tests and other runs of ours that the methods' notes cite mostly used earlier builds of the programs."], "on r²SCAN": ["Aligned by the mean electrostatic potential, HSE06's valence-band top lies 0.67 eV below r²SCAN's, and its conduction-band bottom 0.35 eV above r²SCAN's, whose gap is 3.90 eV with the supercell's settings. Unless it is said below, a deep level stays put while those edges move, so its depth changes by that edge's shift.", "With r²SCAN, VASP also relaxed the states that are stable or nearly so in a larger supercell, of 160 atoms whose images lie 16.1 Å apart, and corrected them likewise. That changed their energies by +0.04 eV at +3, +0.02 eV at +2, −0.01 eV at +1, −0.01 eV at 0, −0.02 eV at −1 and −0.02 eV at −2. One more state was run in that cell, but at a charge of −3, a carrier that was held in the first cell didn't stay localised there by our test, which can be too strict, so its energy is less sure. The results include those changes, while the structures and the relaxation that follows a capture are the first cell's. Any other charge takes the change of the nearest one that was repeated. Counting from the valence-band top, the first cell alone gave (+3/+2) at 0.66 eV; (+2/+1) at 0.92 eV; (+1/−1) at 3.92 eV; (−1/−2) at 4.66 eV; (−2/−3) at 4.84 eV. Not all of that is settled.", "The level (+1/−1) takes more than one electron at once (negative U), and there the charge 0 lies 0.19 eV higher.", "At a charge of +1, it has 4 O at 2.16 to 2.47 Å. At a charge of +2, with one unpaired electron and 90% of the atoms' spin on one Ag and four O, it has 6 O at 2.28 to 2.59 Å. At a charge of +3, it has 4 O at 2.07 Å. At a charge of −2, with one unpaired electron, it has 6 O at 2.78 Å and 6 La at 2.90 Å.", "Of that relaxation, 0.31 eV is the correction for the cell's size, mostly for the ions' polarisation beyond it. The motion and its forces are only those within the cell. By the forces that set off that motion, the phonons' mean energy is 51 meV, and so the Huang–Rhys factor is 17. That makes the band 0.50 eV wide at half its height in the cold, and 0.57 eV at 300 K. The two states' parabolas cross 2.3 eV up, which is the classical barrier to capture without light. Any error in HSE06's gap passes into these energies. That isn't among the levels above, since the state at a charge of 0 misses being stable by 0.19 eV where it comes nearest. In that state, with one unpaired electron and 34% of the atoms' spin on one Ag, it has 6 O at 2.62 Å and 6 La at 2.96 Å. Stiff modes rule the phonons' mean energy, so the Huang–Rhys factor is a lower bound. This isn't the light of a transition within Ag's own d or f shells, which wasn't calculated. The hole is taken from its band's edge, though by this method it first traps itself in this crystal, by 0.36 eV, which would lower the zero-phonon line by as much. In our tests of an earlier version of this method in GaN, emission peaks were 0.15 to 0.9 eV too low, or 4 to 26% of its gap.", "Where Ag has a partly filled d or f shell, its levels are less sure, since r²SCAN misplaces such a shell. The spin isn't settled, since in the first supercell, with two unpaired electrons the charge of +3 lies only about 0.02 eV higher than with none. Much of the conduction-band bottom lies on La, whose 4f levels r²SCAN misplaces, so the defect's levels are less sure than usual. The search stops at a charge of −3, though the defect may have room for more electrons. So a level may be missing, and the formation energy too high where the Fermi level is high.", "A charge more negative than −1 would be unusual for this defect, and isn't counted. Its last electrons may be trapped on the host's atoms beside it. Whether a charge more negative than −1 is stable isn't known, since that turns on an energy that this method can't give.", "These numbers aren't settled, and are only for information. With the Fermi level at the valence-band top, the formation energy came out at 12.37 eV at a charge of −2 and 17.21 eV at −3. Counted from the valence-band top, the runs put the level (−1/−2) at 4.66 eV and the level (−2/−3) at 4.84 eV.", "With the Fermi level less than 0.56 eV above the valence-band top its energy is below zero, so it would form until it had pushed the Fermi level back.", "The level (+3/+2) lies inside r²SCAN's own valence band, and would leave the gap if it moved with that edge to HSE06's. HSE06 often makes so wide a gap too narrow, by a few tenths of an eV or, in the widest, by over 2 eV, so levels may lie further from one edge or both than is given, and one just inside the true gap may be missed. The edges' error also passes into the formation energies of charged states, and of those with a shallow or localised carrier.", "The chemical potentials rest on energies at 0 K in r²SCAN, by our DFT code, of the elements, the host and any competing phases, each relaxed within its symmetry and searched for lower magnetic states in small cells. Those phases were picked from lists of known and predicted crystals by earlier calculations and learned potentials' estimates, so one may have been missed. Unmeasured cells that seem to be only the host with a little of the guest weren't counted."], "on HSE06": ["Our DFT code then relaxed the perfect cell and nine of the defect's structures in HSE06, on the same lattice. The perfect cell's atoms moved by up to 0.01 Å, which gained 0.01 eV, and the defect's structures were given the same moves beforehand. The valence-band top and the gap of 4.94 eV are HSE06's by our DFT code for the crystal's own cell, whose atoms were relaxed likewise, but on a k-mesh and with its symmetry kept. That widened the gap by 0.02 eV.", "The study in r²SCAN has these doubts. A charge more negative than −1 would be unusual for this defect, and isn't counted. Its last electrons may be trapped on the host's atoms beside it. Whether a charge more negative than −1 is stable isn't known, since that turns on an energy that this method can't give. The hybrid started only from its structures, so a level beside a charge of −2 isn't settled here either.", "At each structure's end our DFT code searched for a lower electronic state, with the net spin free. The atoms were held in that search, so it can miss a state that is lower only once they have moved. For the states that count it found none more than 0.03 eV lower.", "With r²SCAN, VASP also relaxed the states that are stable or nearly so in a larger supercell, of 160 atoms whose images lie 16.1 Å apart, and corrected them likewise. That changed their energies by +0.04 eV at +3, +0.02 eV at +2, −0.01 eV at +1, −0.01 eV at 0, −0.02 eV at −1 and −0.02 eV at −2. One more state was run in that cell, but at a charge of −3, a carrier that was held in the first cell didn't stay localised there by our test, which can be too strict, so its energy is less sure. HSE06 wasn't run in that cell, and its energies at those charges are given the same changes. Any other charge takes the change of the nearest one that was repeated.", "As the Fermi level rises through the gap, the defect's charge seems to go from +3 to +2, then +1, then −1, then −2. (+3/+2) lies 0.64 eV above the valence-band top and 4.30 eV below the conduction-band bottom. (+2/+1) lies 0.71 eV above the valence-band top and 4.24 eV below the conduction-band bottom. (+1/−1) lies 4.05 eV above the valence-band top and 0.90 eV below the conduction-band bottom. It takes more than one electron at once (negative U), and there the charge 0 lies 0.23 eV higher. (−1/−2) isn't settled, and came out 4.72 eV above the valence-band top and 0.23 eV below the conduction-band bottom.", "Counting from the valence-band top, the study from r²SCAN's energies, in HSE06's gap of 4.92 eV on r²SCAN's structure, has (+3/+2) at 0.64 eV; (+2/+1) at 0.89 eV; (+1/−1) at 3.92 eV; (−1/−2) at 4.66 eV; (−2/−3) at 4.84 eV. Not all of that study's levels are settled.", "At a charge of +1, it has 4 O at 2.16 to 2.46 Å. At a charge of +2, with one unpaired electron and 90% of the atoms' spin on one Ag and four O, it has 6 O at 2.26 to 2.59 Å. At a charge of +3, it has 4 O at 2.04 Å. At a charge of −2, with one unpaired electron, it has 6 O at 2.79 Å and 6 La at 2.91 Å.", "The defect's own relaxation in HSE06 gained 0.05 eV at +3, 0.02 eV at +2, 0.02 eV at +1, 0.00 eV at 0, 0.01 eV at −1, 0.02 eV at −2 and 0.01 eV at −3.", "The following capture's numbers are only for information, and aren't settled, since one of its two states isn't counted as stable. At a charge of −1 the defect can capture a hole from the valence-band top, which frees 3.82 eV. Of that relaxation, 0.32 eV is the correction for the cell's size, mostly for the ions' polarisation beyond it. The motion and its forces are only those within the cell. By the forces that set off that motion, the phonons' mean energy is 53 meV, and so the Huang–Rhys factor is 18. That makes the band 0.53 eV wide at half its height in the cold, and 0.61 eV at 300 K. The two states' parabolas cross 2.1 eV up, which is the classical barrier to capture without light. Any error in HSE06's gap passes into these energies. This capture is at the level (0/−1), 3.82 eV above the valence-band top and 1.12 eV below the conduction-band bottom. That isn't among the levels above, since the state at a charge of 0 misses being stable by 0.23 eV where it comes nearest. In that state, with one unpaired electron and 31% of the atoms' spin on one Ag, it has 6 O at 2.63 Å and 6 La at 2.96 Å.", "Where Ag has a partly filled d or f shell, its levels are less sure, since its starting structures and spins come from semilocal functionals, and a hybrid too can misplace such a shell. Much of the conduction-band bottom lies on La, whose 4f levels r²SCAN misplaces, so the defect's levels are less sure than usual. That near the conduction-band bottom, and at so high a charge, (−1/−2) may not lie in the gap at all, given the error of the correction for the cell's size.", "The charge +2 is stable by only 0.03 eV, which is within this method's error, so it may not be stable at all. HSE06 often makes so wide a gap too narrow, by a few tenths of an eV or, in the widest, by over 2 eV, so levels may lie further from one edge or both than is given, and one just inside the true gap may be missed.", "The search was cut short on the side of more negative charges, so one that isn't counted may be stable near the conduction band."], "on DD-RSH-CAM": ["Our DFT code then relaxed the perfect cell and nine of the defect's structures in DD-RSH-CAM, on the same lattice. The perfect cell's atoms moved by up to 0.01 Å, which gained 0.02 eV, and the defect's structures were given the same moves beforehand. That widened the gap by 0.03 eV. DD-RSH-CAM's share of exact exchange falls from 100% at short range to 25% at long range, which is the inverse of the crystal's electronic permittivity, and is half way between at 0.4 Å.", "The study in r²SCAN has these doubts. A charge more negative than −1 would be unusual for this defect, and isn't counted. Its last electrons may be trapped on the host's atoms beside it. Whether a charge more negative than −1 is stable isn't known, since that turns on an energy that this method can't give. The hybrid started only from its structures, so a level beside a charge of −2 isn't settled here either.", "At each structure's end our DFT code searched for a lower electronic state, with the net spin free. The atoms were held in that search, so it can miss a state that is lower only once they have moved. For the states that count it found none more than 0.03 eV lower.", "With r²SCAN, VASP also relaxed the states that are stable or nearly so in a larger supercell, of 160 atoms whose images lie 16.1 Å apart, and corrected them likewise. That changed their energies by +0.04 eV at +3, +0.02 eV at +2, −0.01 eV at +1, −0.01 eV at 0, −0.02 eV at −1 and −0.02 eV at −2. One more state was run in that cell, but at a charge of −3, a carrier that was held in the first cell didn't stay localised there by our test, which can be too strict, so its energy is less sure. DD-RSH-CAM wasn't run in that cell, and its energies at those charges are given the same changes. Any other charge takes the change of the nearest one that was repeated.", "As the Fermi level rises through the gap, the defect's charge seems to go from +3 to +2, then +1, then −1, then −2, then −3. (+3/+2) lies 1.34 eV above the valence-band top and 4.87 eV below the conduction-band bottom. (+2/+1) lies 1.50 eV above the valence-band top and 4.71 eV below the conduction-band bottom. (+1/−1) lies 5.06 eV above the valence-band top and 1.16 eV below the conduction-band bottom. It takes more than one electron at once (negative U), and there the charge 0 lies 0.22 eV higher. (−1/−2) isn't settled, and came out 5.65 eV above the valence-band top and 0.57 eV below the conduction-band bottom. (−2/−3) isn't settled, and came out 5.89 eV above the valence-band top and 0.33 eV below the conduction-band bottom.", "Counting from the valence-band top, the study from r²SCAN's energies, in HSE06's gap of 4.9 eV, has (+3/+2) at 0.64 eV; (+2/+1) at 0.89 eV; (+1/−1) at 3.92 eV; (−1/−2) at 4.66 eV; (−2/−3) at 4.84 eV. That puts (+3/+2) 4.29 eV, (+2/+1) 4.03 eV, (+1/−1) 1.00 eV, (−1/−2) 0.26 eV and (−2/−3) 0.08 eV below HSE06's conduction-band bottom. Not all of that study's levels are settled.", "At a charge of +1, it has 4 O at 2.16 to 2.46 Å. At a charge of +2, with one unpaired electron and 89% of the atoms' spin on one Ag and four O, it has 6 O at 2.23 to 2.60 Å. At a charge of +3, it has 4 O at 2.01 Å. At a charge of −2, with one unpaired electron, it has 6 O at 2.79 Å and 6 La at 2.91 Å.", "The defect's own relaxation in DD-RSH-CAM gained 0.13 eV at +3, 0.05 eV at +2, 0.03 eV at +1, 0.01 eV at 0, 0.02 eV at −1, 0.03 eV at −2 and 0.03 eV at −3.", "At a charge of +2 the defect can capture an electron from the conduction-band bottom, which frees 4.71 eV. The atoms then rearrange, by 39.8 amu^½ Å in mass-weighted distance, and give 1.46 eV to phonons, so the emission peaks at 3.25 eV. Of that relaxation, 0.31 eV is the correction for the cell's size, mostly for the ions' polarisation beyond it. The motion and its forces are only those within the cell. An atom moves by 1.5 Å or more, even to the nearest copy of the final structure. Any error in DD-RSH-CAM's gap passes into these energies. One pair of parabolas doesn't describe so long a move, so the phonons' energy, the Huang–Rhys factor and the barrier can't be trusted. This isn't the light of a transition within Ag's own d or f shells, which wasn't calculated. This hybrid's light, as it's calculated here, wasn't checked against measurement.", "Where Ag has a partly filled d or f shell, its levels are less sure, since its starting structures and spins come from semilocal functionals, and a hybrid too can misplace such a shell. Much of the conduction-band bottom lies on La, whose 4f levels r²SCAN misplaces, so the defect's levels are less sure than usual. The search stops at a charge of −3, though the defect may have room for more electrons. So a level may be missing where the Fermi level is high.", "The charge +2 is stable by only 0.08 eV, which is within this method's error, so it may not be stable at all. In our tests on oxides of Zn, Cd or main-group metals, DD-RSH-CAM's gap was usually wider than the measured one, in nine of them by 0.7 eV on average. So this gap may be too wide, and levels may lie nearer one edge or both than is given."]}, "run_times": ["HSE06 single point, with a search for lower states, in our DFT code (80 atoms): 20 s on one H100.", "HSE06 relaxation, with a search for lower states, in our DFT code (80 atoms): 20 s on one H100.", "HSE06 band edges of the host in our DFT code (40 atoms): 65 s on 16 vCPUs (Intel Xeon).", "HSE06 relaxation of the host's own cell in our DFT code (40 atoms): 213 s on 8 vCPUs (Intel Xeon).", "HSE06 band edges of the host in our DFT code (40 atoms): 107 s on 8 vCPUs (AMD EPYC).", "HSE06 relaxation, with a search for lower states, in our DFT code, 9 runs (81 atoms): 854 to 4,823 s each on 8 vCPUs (AMD EPYC, Intel Xeon).", "DD-RSH-CAM single point, with a search for lower states, in our DFT code, 2 runs (80 to 81 atoms): 696 to 868 s each on 8 vCPUs (AMD EPYC, Intel Xeon).", "DD-RSH-CAM relaxation, with a search for lower states, in our DFT code, 11 runs (80 to 81 atoms): 792 to 12,313 s each on 8 vCPUs (AMD EPYC, Intel Xeon).", "DD-RSH-CAM band edges of the host in our DFT code (40 atoms): 56 s on 16 vCPUs (AMD EPYC).", "DD-RSH-CAM relaxation of the host's own cell in our DFT code (40 atoms): 200 s on 8 vCPUs (AMD EPYC).", "DD-RSH-CAM band edges of the host in our DFT code (40 atoms): 292 s on 8 vCPUs (Intel Xeon).", "HSE06 single point, with a search for lower states, in our DFT code (81 atoms): 820 s on 8 vCPUs (AMD EPYC).", "HSE06 single point of a reference in our DFT code (1 atoms): 16 s on 8 vCPUs (AMD EPYC).", "r²SCAN single point, with a search for lower states, in our DFT code, 7 runs (80 to 81 atoms): 114 to 482 s each on 8 vCPUs (AMD EPYC, Intel Xeon).", "r²SCAN single point of a reference in our DFT code (1 atoms): 4 s on 8 vCPUs (AMD EPYC).", "G₀W₀ of the host in our DFT code (40 atoms): 53 s on 16 vCPUs (AMD EPYC).", "G₀W₀ of a doped supercell in our DFT code, 3 runs (81 atoms): 171 to 440 s each on 16 vCPUs (AMD EPYC, Intel Xeon)."]}